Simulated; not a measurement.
{"formula": "Sr3Ag4Zn4", "space_group": "Immm", "property": "optical response and colour of a metal", "method": {"name": "r²SCAN", "program": "dft", "known_error": "In our tests on 21 metals, its reflectance near 633 nm missed the measured one by 4 percentage points in the median, but by 19 to 28 in copper, TiN and AuAl₂, and in an earlier test by 38 in VN."}, "notes": ["The spectrum is that of independent particles, without local fields or spin–orbit coupling. The free electrons' damping isn't calculated, but taken as 0.1 eV. The transitions between bands are smeared by 0.1 eV, and their lifetimes, which would smooth peaks and dips, are left out.", "A reflectance is a flat surface's at normal incidence, and the colour is that of its mirror reflection in daylight. They and ε are means over polarisations. The film is free-standing and has that mean ε, and the sunlight is AM1.5G. The sphere is far smaller than the wavelength, and a value for a range is a mean over photon energy.", "r²SCAN puts the filled d bands of Ag too high, so any transitions from them begin too low, in a true metal by some tenths of an eV.", "The lowest plasmon is taken as the first energy at which ε₁ rises through zero with an ε₂ under 2, or under 5 if that zero is sharp. The strongest peak of energy loss can lie far higher. Over 8 eV ε₁ often grazes zero, so the plasmon can be many eV wide, and another zero could have counted. Its energy hasn't been tested against measurement."], "structure": {"cell": {"a": 4.36, "b": 4.513, "c": 26.883}, "sites": [["Sr", "2a", 0, 0, 0], ["Sr", "4j", 0.5, 0, 0.3519], ["Ag", "4i", 0, 0, 0.2509], ["Ag", "4j", 0.5, 0, 0.0987], ["Zn", "4i", 0, 0, 0.4522], ["Zn", "4j", 0.5, 0, 0.1966]], "relaxed_in": "r²SCAN", "starting_structure": "a calculated one from the Alexandria database"}, "values": {"unscreened_plasma_energy_of_free_electrons_eV": 4.51, "least_unscreened_plasma_energy_over_polarisations_eV": 4.26, "polarisation_of_plasmon_and_onset": "along b", "lowest_plasmon_eV": 8.54, "interband_onset_eV": null, "reflectance_percent": {"450 nm": 71, "550 nm": 74, "633 nm": 76, "650 nm": 76}, "permittivity_at_633_nm": {"ε1": -14, "ε2": 9.0}, "interband_ε2": {"0.5 eV": 96, "0.75 eV": 58, "1 eV": 30, "1.25 eV": 20, "1.5 eV": 18, "2 eV": 8.3, "3 eV": 3.4, "5 eV": 3.1}, "plasmonic_quality_−ε1/ε2_at_633_nm": 1.6, "colour_CIELAB": {"L*": 89, "a*": 0, "b*": 2, "C*": 2}, "sunlight_absorbed_by_an_opaque_piece_percent": 23, "daylight_through_a_10_nm_film_percent": 41, "width_of_hyperbolic_range_eV": 0.0, "absorption_of_a_small_sphere_in_water_um2_per_um3": {"400 to 700 nm": 27, "700 to 1350 nm": 4.1}, "mean_interband_ε2_from_800_to_2500_nm": 40}, "ground_state": {"method": "r²SCAN", "program": "dft", "energy_above_hull_meV_per_atom": 34, "magnetic_order": "none"}, "notes_on_the_results": {"notes": ["The free electrons' plasma energy is 4.51 eV (4.5 along a, 4.8 along b and 4.3 along c). The plasmon is given for light polarised along b, where the crystal conducts best. That polarisation's ε₁ first rises through zero at 4.49 eV, but with an ε₂ of 2.1 that is too damped to count as a plasmon. With such a loss a zero counts only if its width is under a fifth of its energy, and this one's width is 1.89 eV. The lowest zero that is sharp, or has little loss, is the plasmon at 8.54 eV. By axis, the lowest plasmons are: none under 8 eV (a zero at 4.62 eV is too damped) along a, none under 8 eV (a zero at 4.49 eV is too damped) along b and 4.03 eV along c.", "Up to 8 eV, the mean ε₂ of the transitions between bands has a local peak of 3.8 at 5.5 eV. For light polarised along b, the ε₂ of the transitions between bands is already over 1 at 0.3 eV, the lowest energy that is looked at, so no onset is given. A clear window, in which it stays under 1 just above the plasmon, is looked for only where the plasmon lies under 5 eV.", "At 633 nm, by axis, ε is −7.7 + 9.4i along a, −16 + 9.9i along b and −19 + 7.8i along c. Depending on the polarisation, it reflects 63% along a, 79% along b and 85% along c, a contrast of 22 points.", "Between 0.5 and 5 eV, a small sphere of it in water absorbs with its most prominent peak at 3.38 eV, where its cross-section for each volume is 198 μm² per μm³ and ε is −3.3 + 1.0i for the polarisation that absorbs most. The sphere's plasmon needs ε₁ near −3.5 and a small ε₂.", "From 5.52 eV to 6.26 eV, ε₁ is negative for one polarisation and positive for another, and that is the widest of several such stretches. But to count as hyperbolic it has to be larger in size than ε₂ in both, and no such range is 0.05 eV wide. Within that stretch it comes nearest at 5.92 eV, where ε is 0.49 + 3.4i along a, −0.41 + 3.5i along b and −0.56 + 3.8i along c."]}, "run_times": {"this_property": ["r²SCAN single point with independent-particle optics (11 atoms, 240 k-points, 170 bands, k·p interpolation between the k-points): 3.3 min on 4 vCPUs (AMD EPYC)."]}}